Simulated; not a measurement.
{"formula": "BaAg2GaGe", "space_group": "P4/nmm", "property": "electric field gradients and quadrupole couplings", "method": {"name": "r²SCAN", "program": "dft", "known_error": "In our tests on 74 crystals, 83 quadrupole couplings of various elements lay typically 10% from the measured ones, and within 25% four times in five, though small ones can be far off."}, "notes": ["The gradients are for atoms at rest. Vzz is the tensor's principal value of largest size. A coupling is the size of eQVzz/h, for the isotope's tabulated quadrupole moment Q (Stone, IAEA, INDC(NDS)-0833, 2021). A site's number counts its element's sites in the structure's order."], "caution": "Some of these results are doubtful; see the notes after them.", "values": {"sites": {"Ba": {"Vzz_1e21_V_per_m2": 3.39, "asymmetry": 0.0, "isotope": "137Ba", "quadrupole_coupling_size_MHz": 19.3, "highest_NQR_line_MHz": 9.67}, "Ag1": {"Vzz_1e21_V_per_m2": 1.32, "asymmetry": 0.0}, "Ag2": {"Vzz_1e21_V_per_m2": -2.14, "asymmetry": 0.0}, "Ga": {"Vzz_1e21_V_per_m2": -2.52, "asymmetry": 0.0, "Vzz_axis": "along c", "isotope": "69Ga", "quadrupole_coupling_size_MHz": 10.4, "highest_NQR_line_MHz": 5.21}, "Ge": {"Vzz_1e21_V_per_m2": 4.5, "asymmetry": 0.0, "isotope": "73Ge", "quadrupole_coupling_size_MHz": 21.3, "highest_NQR_line_MHz": 3.55}}}, "structure": {"origin_choice": 2, "cell": {"a": 4.6, "c": 10.964}, "sites": [["Ba", "2c", 0.25, 0.25, 0.2455], ["Ag", "2a", 0.75, 0.25, 0], ["Ag", "2c", 0.25, 0.25, 0.6266], ["Ga", "2b", 0.75, 0.25, 0.5], ["Ge", "2c", 0.25, 0.25, 0.8704]], "relaxed_in": "r²SCAN", "starting_structure": "a calculated one from the Open Quantum Materials Database"}, "ground_state": {"method": "r²SCAN", "program": "dft", "energy_above_hull_meV_per_atom": 88, "magnetic_order": "none"}, "notes_on_the_results": {"notes": ["By Löwdin's projections, Ga's p orbital along the axis of Vzz holds 0.79 electrons, and the two across it 0.70 each on average. These counts move charge from anions to cations, so they compare only between sites with like neighbours, and to about 0.03 electron. In our tests an imbalance of under 0.2 electron followed the gradient poorly.", "At Ba, Ag1, Ag2 and Ge, a coarser mesh of k-points may change the gradient by up to a quarter, or by 0.04 × 10²¹ V/m² where it is small."]}, "run_times": {"this_property": ["r²SCAN single point with electric field gradients (10 atoms, 1,620 k-points): 29 s on 16 vCPUs (Intel Xeon).", "r²SCAN single point with electric field gradients (10 atoms, 784 k-points): 61 s on 4 vCPUs (Intel Xeon).", "r²SCAN single point (10 atoms, 384 k-points): 45 s on 4 vCPUs (Intel Xeon).", "Together these used 15 vCPU-minutes."]}}